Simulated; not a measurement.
{"formula": "Tb3WO6(BO3)", "space_group": "P6_3", "property": "point defect", "of": {"defect": "W on Tb's site"}, "method": {"name": "DD-RSH-CAM supercell at one k-point, with the atoms held where r²SCAN left them after a search in PBEsol, and corrected for its size", "program": "VASP 6.6.1, with our DFT code for the band gap and the permittivities, and pydefect 0.10.1 for the correction"}, "notes": ["Charges from +3 to −3 were calculated, in a supercell of 84 atoms whose images lie 10.0 Å apart. There, at one mean-value k-point, away from Γ, VASP relaxed 33 defect structures with PBEsol, and then, with r²SCAN, the best at each charge that the defect held. A relaxation stops, often at its first step in the second functional, once it is predicted to gain under 4 meV more in the first or 8 meV in the second, and that gain is counted. One that runs out of steps may have up to 50 meV left. The size correction (after Kumagai and Oba) uses a static permittivity of 14.2 to 15.8 by axis.", "Where W has a partly filled d or f shell, its levels are less sure, since its structures and spins come from semilocal functionals, and a hybrid too can misplace such a shell.", "Each charge's spin was chosen at a k-point that splits degenerate levels, and in PBEsol unless another came close there, so a higher one may be the true one. Only the nearest neighbours are listed, so longer bonds may be left out.", "The remaining notes are on the crystal's structure and ground state.", "Tb is calculated as trivalent, with its 4f electrons held in the core, so their moment and levels are left out. Its PAW file is pslibrary's, regenerated with an added f projector that was set by agreement with VASP.", "Tb's filled 4f level can really lie above the anions' bands, and narrow the gap greatly.", "The gap in r²SCAN is usually too narrow, unless a real 4f level lies inside it.", "The ground state's values with spin–orbit coupling are our DFT code's without it, plus the changes that VASP finds in r²SCAN, since our DFT code can't add it with our PAW files that hold 4f electrons in the core."], "caution": "Some of these results are doubtful; see the notes after them.", "structure": {"cell": {"a": 8.478, "c": 5.363}, "sites": [["Tb", "6c", 0.0833, 0.358, 0], ["W", "2b", "1/3", "2/3", 0.458], ["B", "2a", 0, 0, 0.3368], ["O", "6c", 0.0523, 0.181, 0.3462], ["O", "6c", 0.1337, 0.619, 0.2245], ["O", "6c", 0.1977, 0.7315, 0.6653]], "relaxed_in": "r²SCAN", "starting_structure": "a calculated one from the Materials Project"}, "values": {"host_band_gap_eV": 6.19, "stable_charges": null, "transition_levels": [{"charges": "+3/+2", "above_valence_band_eV": 3.42, "below_conduction_band_eV": 2.77}, {"charges": "+2/+1", "above_valence_band_eV": 4.37, "below_conduction_band_eV": 1.81}, {"charges": "+1/0", "above_valence_band_eV": 4.5, "below_conduction_band_eV": 1.69}, {"charges": "0/-2", "above_valence_band_eV": null, "below_conduction_band_eV": null}]}, "ground_state": {"method": "r²SCAN", "program": "our DFT code", "energy_above_hull_meV_per_atom": 3, "magnetic_order_without_4f_moments": "none"}, "notes_on_the_results": {"notes": ["VASP then ran DD-RSH-CAM on seven of the defect's structures and on the perfect cell, with the atoms held. Those are the states that were stable in r²SCAN or might become so, with any other spin that lay lowest in PBEsol but that neither of the two could hold, and the hybrid hasn't tested any other charge. The valence-band top is the perfect cell's highest level, moved by r²SCAN's step from its k-point to the true top, and the gap of 6.2 eV is DD-RSH-CAM's by our DFT code. These values leave out spin–orbit coupling, which narrows the ground state's gap by 0.06 eV. The 4f electrons of Tb are held in the core, so any band edge, level or trapping that they would bring is left out. DD-RSH-CAM's share of exact exchange falls from 100% at short range to 24% at long range, which is the inverse of the crystal's electronic permittivity, and is half way between at 0.3 Å. Where a band edge is made of d levels whose shell isn't full, DD-RSH-CAM's gap can be far too wide: by 1 to 3 eV in the monoxides from MnO to NiO (Liu et al., 2020, J. Phys.: Condens. Matter 32, 015502). In our tests it is 0.7 eV too wide in TiO₂, whose shell is empty, and in LiCoO₂, whose cobalt has no moment, it is 6.5 eV where HSE06 gives 4.2.", "The study in r²SCAN has these doubts. The closed shell at a charge of −1 came out unstable beside a stable open one, from whose structure it wasn't started. So a lower form or spin of it may have been missed, and its energy and levels aren't settled. The hybrid ran only on its structures, so a level beside a charge of −1 isn't settled here either.", "As the Fermi level rises through the gap, the defect's charge seems to go from +3 to +2, then +1, then 0, then −2. (+3/+2) lies 3.42 eV above the valence-band top and 2.77 eV below the conduction-band bottom. (+2/+1) lies 4.37 eV above the valence-band top and 1.81 eV below the conduction-band bottom. (+1/0) lies 4.50 eV above the valence-band top and 1.69 eV below the conduction-band bottom. (0/−2) isn't settled, and came out 5.34 eV above the valence-band top and 0.84 eV below the conduction-band bottom. It takes more than one electron at once (negative U), and there the charge −1 lies 0.47 eV higher.", "Counting from the valence-band top, the study from r²SCAN's energies, in HSE06's gap of 4.9 eV, has (+3/+2) at 2.80 eV; (+2/+1) at 3.62 eV; (+1/0) at 3.83 eV; (0/−2) at 4.49 eV. That puts (+3/+2) 2.06 eV, (+2/+1) 1.24 eV, (+1/0) 1.03 eV and (0/−2) 0.37 eV below HSE06's conduction-band bottom. Not all of that study's levels are settled.", "At a charge of +3, it has 6 O at 1.80 to 2.13 Å, where Tb had 8 O at 2.26 to 2.60 Å (of which 2 O are now 3.06 to 3.21 Å away), and lies 0.3 Å off the site. At a charge of +2, with one unpaired electron and 85% of the atoms' spin on one W, it has 6 O at 1.83 to 2.10 Å, where Tb had 8 O at 2.26 to 2.60 Å (of which 2 O are now 2.99 to 3.13 Å away), and lies 0.3 Å off the site. At a charge of +1, with two unpaired electrons and 89% of the atoms' spin on one W, it has 7 O at 2.02 to 2.35 Å, where Tb had 8 O at 2.26 to 2.60 Å (of which 1 O is now 3.10 Å away). At a charge of 0, with three unpaired electrons and 71% of the atoms' spin on one W, it has 6 O at 2.00 to 2.14 Å, where Tb had 8 O at 2.26 to 2.60 Å (of which 2 O are now 3.07 to 3.16 Å away), and lies 0.3 Å off the site. At a charge of −2, with one unpaired electron and 83% of the atoms' spin on one W, it has 6 O at 2.00 to 2.24 Å, where Tb had 8 O at 2.26 to 2.60 Å (of which 3 O are now 3.21 to 3.60 Å away), and lies 1.0 Å off the site.", "At a charge of +3, DD-RSH-CAM leaves a force of 1.3 eV/Å, net of any in the perfect cell, on an atom, so that state might gain up to some tenths of an eV by relaxing.", "The charge +1 is stable by only 0.06 eV, which is within this method's error, so it may not be stable at all."], "on_the_method": {"known_error": "This sort of defect wasn't checked systematically, but donors' levels deeper than 0.1 eV were 0.4 eV from measured ones on average, and anion vacancies' 0.2 eV."}}, "run_times": {"this_property": ["Our DFT code, r²SCAN DFPT permittivity and Born charges with their ground state (28 atoms, 45 k-points): 2.3 min on 16 vCPUs (AMD EPYC).", "Our DFT code, RPA@r²SCAN dielectric matrix at one q-point with its ground state (28 atoms, 2 k-points, 1,393 empty bands, 150 eV screening cutoff): 44 s on 16 vCPUs (Intel Xeon).", "Our DFT code, DD-RSH-CAM single point (28 atoms, 36 k-points): 63 s on 16 vCPUs (AMD EPYC).", "Our DFT code, DD-RSH-CAM's screened stand-in single point with band energies (28 atoms, 36 k-points, bands at 2 k-points): 5.8 min on 16 vCPUs (Intel Xeon).", "Our DFT code, r²SCAN single point (28 atoms, 45 k-points): 21 s on 4 vCPUs (AMD EPYC).", "Our DFT code, HSE06 single point with band energies (28 atoms, 36 k-points, bands at 2 k-points): 3.3 min on 16 vCPUs (Intel Xeon).", "Our DFT code, r²SCAN single point with band energies (28 atoms, 96 k-points, bands at 4 k-points): 22 s on 4 vCPUs (Intel Xeon).", "Our DFT code, r²SCAN DFPT Γ-point phonons, permittivity and Born charges with their ground state (28 atoms, 45 k-points): 39 min on 4 vCPUs (AMD EPYC 9R45).", "pydefect, finite-size charge corrections, 40 runs: 2 to 4 s each on 4 vCPUs, summing to 1.8 min.", "Its runs, timed or not, include those on the perfect crystal, and the semilocal search for the defect's structures."]}}